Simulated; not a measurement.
{"property": "core-level binding energies and their shifts (XPS)", "surface": "α-cristobalite SiO₂(101) with 4.9 single silanols per nm²", "species": "What this step leaves on the surface.", "step": "Co-reactant's ligand exchange, on α-cristobalite SiO₂(101) with 4.9 single silanols per nm²: first SiMe₂(NMe₂)₂ binds at O–H and loses NMe₂ as HNMe₂; and in this step HCOOH replaces the grafted group's NMe₂ with O₂CH, releasing HNMe₂", "equation": "O–SiMe₂(NMe₂)* + HCOOH → O–SiMe₂(O₂CH)* + HNMe₂", "notation": "A star marks what is bound to the surface. The atoms before a grafted atom count the surface's hydrogens that its ligands have taken, and it may be bonded to more. Me is methyl and NMe₂ is dimethylamido.", "molecules": ["SiMe₂(NMe₂)₂, bis(dimethylamino)dimethylsilane", "HCOOH, formic acid", "HNMe₂, dimethylamine"], "structure_from": "r²SCAN+rVV10 in our DFT code relaxed it, after a search with a learned potential. In that functional the step's energy is -0.46 eV, where a negative one is downhill. That doesn't show that the step occurs, and the product may have lower forms.", "series": ["Core levels after a step on α-cristobalite SiO₂(101) with 4.9 single silanols per nm²: first a precursor of Si binds at O–H and loses NMe₂ as HNMe₂; and in this step HCOOH replaces the grafted group's NMe₂ with O₂CH, releasing HNMe₂, changing the rest of the precursor", "Core levels after a step on α-cristobalite SiO₂(101) with 4.9 single silanols per nm²: first SiMe₂(NMe₂)₂ binds at O–H and loses NMe₂ as HNMe₂; and in this step HY replaces the grafted group's NMe₂ with Y, releasing HNMe₂, changing the molecule HY"], "slab": "The slab was cut from the bulk crystal, with two sheets of tetrahedra. Its lowest layers are held at the bulk's places, and their cut bonds are capped with H. Its top was annealed with the learned potential PET-MAD-S 1.6, and r²SCAN+rVV10 then chose among several forms. Here its cell has 66 O, 33 Si, 22 H and 3 C in all, on 1.63 nm², which makes 0.61 of the added species per nm².", "definition": "A binding energy is the energy that takes one electron out of that atom's core shell, with the other electrons relaxed and the nuclei held, as in the main line of an X-ray photoelectron spectrum (XPS). It counts from the clean face's vacuum level, with the substrate's own lines held where they are on the clean face, as spectra are aligned in practice. A measured spectrum counts from the sample's Fermi level, and so lies several eV lower, so it's the distances between the lines here, the substrate's included, that compare with one. A shift is this line less the other, so that a positive one is a higher binding energy. Its initial-state part is the change in the depth of the shell's Kohn–Sham level without a hole, and its final-state part is the rest, which is negative where the hole is better screened. Satellites, multiplets and vibrations are left out.", "method": "Plane-wave PAW DFT in VASP 6.6.1, in r²SCAN, HSE06 and PBEsol, all on that one structure, with a cutoff of 450 eV, real-space projectors, Gaussian smearing of 0.05 eV, the Γ point, and the Coulomb kernel cut off across the vacuum. The PAW files are O, Si_GW, H and C. Each energy is the difference of two self-consistent total energies, with and without the hole (ΔSCF). The hole is spherical and has no spin, and the rest of the core is frozen. The runs have no spin. The electron leaves the slab. Our own classical correction turns the thin slab, with a hole in every cell, into a thick solid with one hole. It treats the hole as a charge in a layered dielectric (after Komsa and Pasquarello, Phys. Rev. Lett. 110, 095505, 2013), whose permittivity is the slab's own answer to a field in r²SCAN. With a hole the bands' fillings are held, with few or no empty bands, so VASP's warnings of too few bands and of their order are expected. The energy is minimised until a step gains under 3 meV, or for at most 16 steps (twice, if those still gain over 30), in PBEsol from the ground state's orbitals, and then in each other functional from the last one's. That aims at the state which grows out of the ground state, though where the hole pulls an empty level down, electrons can drift into it. Charges are Bader's, from critic2, and count the hole's own. They're only a rough guide to a shift, since a hole makes its atom's basin swell, and the border between two atoms of one element moves easily. So a species' gain of Bader electrons overstates what the hole draws from the slab, most of all where its atom is bonded to the surface. A bond here is a distance within about 0.4 Å of the sum of two covalent radii. For H that is 0.3 Å, so a line's fragment may be named without an H that bridges to the surface.", "scale": "The calculation gives only differences, so each functional is made to match one measured line of each element, which no shift depends on: Si 2p3/2 at 107.1 eV in SiH4 gas (our estimate from the 107.3 eV that Ozaki et al., 2016 give for Si 2p, which we take for the doublet's centre); O 1s at 539.9 eV in H2O gas (as given by Ozaki et al., 2016); C 1s at 290.84 eV in CH4 gas (as given by Wang and Chong, 2025).", "known_errors": "Our lab check was on OH, water and small molecules on oxides, half of them on TiO₂. r²SCAN missed 14 measured shifts between two lines of one element in one sample by 0.30 eV on average, or 11% of their mean size (HSE06 by 0.31 eV and PBEsol by 0.29 eV), and by 1.1 at most, and had the right sign in 14 of the 14 of 0.2 eV or more. It missed 4 distances between lines of unlike elements by 0.34 eV on average, or 0.16% (HSE06 by 0.26 eV and PBEsol by 0.53 eV), and by 0.5 at most. That met our own marks. It had no case like this one, with such a species on this sort of substrate, so these values' errors may be larger. On the molecules by which we chose the PAW files, r²SCAN's shifts differed on average from those of all-electron PySCF, whose whole core relaxes, by 0.18 eV for Si (7%; 6 molecules; 0.11 eV in the final-state part alone), 0.03 eV for O (2%; 8 molecules; 0.05 eV in the final-state part alone) and 0.05 eV for C (1%; 10 molecules; 0.03 eV in the final-state part alone). In tests on a few insulators and semiconductors, a line moved by 0.03 eV on average and 0.16 at most with the holes twice as far apart, at the same coverage (21 holes, in PBEsol); by 0.03 eV on average and 0.10 at most with a thicker slab (9 holes, in PBEsol); by 0.01 eV on average and 0.08 at most with a finer k-mesh (15 holes, in PBEsol); by 0.03 eV on average and 0.13 at most with a cutoff of 600 eV and exact projectors (9 holes, in r²SCAN). Between our thin slabs of one compound, the distance of the substrate's own lines from each other varies by up to about 0.4 eV (0.7 in SrTiO₃). No shift of a surface species from a free molecule was checked against measurements, and such a one also has the error of the face's vacuum level. The lines are for this coverage, and include the field of the species in the other cells. In three PBEsol tests outside metals, a quarter of the coverage moved a line by 0.14 to 0.37 eV, or 14 to 27% of the species' change to the vacuum level. A line also depends on its structure: bonds 0.02 Å shorter moved one molecule's Hf 4f by 0.22 eV.", "substrate": {"about": "Its own lines are of a hole on one atom near the clean slab's middle, which is only 4 Å under its outermost atoms, moved by their initial-state shifts to the mean of that element's atoms there.", "binding_energy_eV": {"Si 2p3/2": {"r²SCAN": 108.64, "HSE06": 108.69, "PBEsol": 108.4}, "O 1s": {"r²SCAN": 537.97, "HSE06": 537.95, "PBEsol": 537.94}}, "electronic_permittivity_in_the_slab's_middle_in_r²SCAN": 2.2, "change_of_the_vacuum_level_from_the_clean_face's_in_r²SCAN_eV": -0.6}, "lines": [{"line": "Si 2p3/2", "atom": "Si1", "which_is": "Si in C3H7O2Si, bonded to O and 2 C, and to O of the surface", "atoms_like_it_with_itself": 1, "bond_lengths_ang": {"O": [1.73], "C": [1.84, 1.84], "surface O": [1.62]}, "height_over_the_clean_face's_outermost_heavy_atom_ang": 1.6, "binding_energy_eV": {"r²SCAN": 107.89, "HSE06": 107.94, "PBEsol": 107.78}, "shifts": [{"from": "the substrate's own line", "eV": {"r²SCAN": -0.75, "HSE06": -0.76, "PBEsol": -0.62}, "initial-state_part_in_r²SCAN_eV": -0.65, "final-state_part_in_r²SCAN_eV": -0.1}, {"from": "free SiMe2(NMe2)2's Si bonded to 2 N and 2 C", "eV": {"r²SCAN": 1.95, "HSE06": 1.96, "PBEsol": 1.87}, "initial-state_part_in_r²SCAN_eV": 2.18, "final-state_part_in_r²SCAN_eV": -0.23}], "in_r²SCAN": {"bader_charge_without_and_with_the_hole_e": [3.0, 2.55], "species'_gain_of_bader_electrons_with_the_hole": 0.2, "correction_for_the_hole's_images_already_included_eV": 2.23}}, {"line": "O 1s", "atom": "O2", "which_is": "O in C3H7O2Si, bonded to C and Si", "atoms_like_it_with_itself": 1, "bond_lengths_ang": {"C": [1.31], "Si": [1.73]}, "height_over_the_clean_face's_outermost_heavy_atom_ang": 2.3, "binding_energy_eV": {"r²SCAN": 539.57, "HSE06": 539.54, "PBEsol": 539.56}, "shifts": [{"from": "the substrate's own line", "eV": {"r²SCAN": 1.59, "HSE06": 1.58, "PBEsol": 1.62}, "initial-state_part_in_r²SCAN_eV": 1.44, "final-state_part_in_r²SCAN_eV": 0.15}, {"from": "free HCOOH's O bonded to C", "eV": {"r²SCAN": 0.69, "HSE06": 0.66, "PBEsol": 0.6}, "initial-state_part_in_r²SCAN_eV": 1.91, "final-state_part_in_r²SCAN_eV": -1.22}], "in_r²SCAN": {"bader_charge_without_and_with_the_hole_e": [-1.38, -0.78], "species'_gain_of_bader_electrons_with_the_hole": 0.09, "correction_for_the_hole's_images_already_included_eV": 2.26}}, {"line": "C 1s", "atom": "C3", "which_is": "C in C3H7O2Si, bonded to H and 2 O", "atoms_like_it_with_itself": 1, "bond_lengths_ang": {"H": [1.1], "O": [1.22, 1.31]}, "height_over_the_clean_face's_outermost_heavy_atom_ang": 2.0, "doubt": "Its energy was slow to settle, probably as electrons drifted into a level that the hole pulls down. So every functional's value may include some or all of that transfer, and a measured line may be split, or lie higher. ", "binding_energy_eV": {"r²SCAN": 295.54, "HSE06": 295.82, "PBEsol": 295.31}, "shifts": [{"from": "free HCOOH's C bonded to H and 2 O", "eV": {"r²SCAN": -0.19, "HSE06": -0.1, "PBEsol": -0.28}, "initial-state_part_in_r²SCAN_eV": 1.21, "final-state_part_in_r²SCAN_eV": -1.4}], "in_r²SCAN": {"bader_charge_without_and_with_the_hole_e": [1.68, 0.54], "species'_gain_of_bader_electrons_with_the_hole": 0.14, "correction_for_the_hole's_images_already_included_eV": 2.24}}, {"line": "O 1s", "atom": "O4", "which_is": "O in C3H7O2Si, bonded to C", "atoms_like_it_with_itself": 1, "bond_lengths_ang": {"C": [1.22]}, "hydrogen_bonds": ["accepted from O, 1.95 Å from the H", "accepted from O, 1.74 Å from the H"], "height_over_the_clean_face's_outermost_heavy_atom_ang": 1.2, "binding_energy_eV": {"r²SCAN": 538.85, "HSE06": 538.82, "PBEsol": 538.87}, "shifts": [{"from": "the substrate's own line", "eV": {"r²SCAN": 0.88, "HSE06": 0.87, "PBEsol": 0.93}, "initial-state_part_in_r²SCAN_eV": 0.77, "final-state_part_in_r²SCAN_eV": 0.11}, {"from": "free HCOOH's O bonded to C", "eV": {"r²SCAN": -0.03, "HSE06": -0.05, "PBEsol": -0.09}, "initial-state_part_in_r²SCAN_eV": 1.25, "final-state_part_in_r²SCAN_eV": -1.28}], "in_r²SCAN": {"bader_charge_without_and_with_the_hole_e": [-1.22, -0.69], "species'_gain_of_bader_electrons_with_the_hole": 0.09, "correction_for_the_hole's_images_already_included_eV": 2.23}}, {"line": "C 1s", "atom": "C5", "which_is": "C in C3H7O2Si, bonded to 3 H and Si", "atoms_like_it_with_itself": 2, "bond_lengths_ang": {"H": [1.09, 1.09, 1.09], "Si": [1.84]}, "height_over_the_clean_face's_outermost_heavy_atom_ang": 2.1, "binding_energy_eV": {"r²SCAN": 290.08, "HSE06": 290.12, "PBEsol": 290.11}, "shifts": [{"from": "free SiMe2(NMe2)2's C bonded to 3 H and Si", "eV": {"r²SCAN": 0.5, "HSE06": 0.52, "PBEsol": 0.48}, "initial-state_part_in_r²SCAN_eV": 0.92, "final-state_part_in_r²SCAN_eV": -0.42}], "in_r²SCAN": {"bader_charge_without_and_with_the_hole_e": [-0.83, -1.44], "species'_gain_of_bader_electrons_with_the_hole": 0.08, "range_of_the_like_atoms'_initial-state_shifts_from_this_one_eV": [0.0, 0.11], "correction_for_the_hole's_images_already_included_eV": 2.28}}, {"line": "O 1s", "atom": "O6", "which_is": "surface O bonded to Si, and to Si of the species", "atoms_like_it_with_itself": 1, "bond_lengths_ang": {"Si": [1.61], "species Si": [1.62]}, "height_over_the_clean_face's_outermost_heavy_atom_ang": 0.0, "binding_energy_eV": {"r²SCAN": 538.02, "HSE06": 537.97, "PBEsol": 538.01}, "shifts": [{"from": "the substrate's own line", "eV": {"r²SCAN": 0.04, "HSE06": 0.02, "PBEsol": 0.07}, "initial-state_part_in_r²SCAN_eV": 0.03, "final-state_part_in_r²SCAN_eV": 0.01}], "in_r²SCAN": {"bader_charge_without_and_with_the_hole_e": [-1.63, -0.91], "correction_for_the_hole's_images_already_included_eV": 2.11}}], "agreement_of_the_functionals": {"shifts_whose_sign_they_agree_on": 6, "shifts_whose_sign_they_disagree_on": 0, "other_shifts_within_0.1_eV_of_zero_in_one_or_more": 3, "their_mean_span": "0.08 eV, or 11% of the shifts' mean size"}, "clean_face's_top_atoms'_binding_energies_in_r²SCAN_eV": ["O bonded to H and Si, 0.3 Å deep: 538.52", "Si bonded to 4 O, 1.4 Å deep: 108.74", "O bonded to 2 Si, 1.3 Å deep: 538.13", "Si bonded to 4 O, 1.8 Å deep: 108.64", "O bonded to 2 Si, 1.9 Å deep: 538.04", "Si bonded to 4 O, 2.3 Å deep: 108.73", "O bonded to 2 Si, 2.9 Å deep: 537.98", "Si bonded to 4 O, 2.9 Å deep: 108.63"], "structure": {"about": "In Å, with z along the outward normal. The atoms with lines are numbered, and the rest of the species and the slab's nearest atoms follow.", "cell_ang": [[12.857, 0.0, 0.0], [-2.052, 12.692, 0.0], [0.0, 0.0, 22.0]], "atoms": ["Si1 0.00 0.00 0.00", "O2 -0.40 1.50 0.75", "C3 -1.46 2.21 0.45", "O4 -2.34 1.87 -0.33", "C5 -1.21 -1.26 0.55", "O6 -0.11 0.26 -1.59", "C 1.74 -0.28 0.51", "H 1.84 -0.38 1.59", "H 2.13 -1.20 0.06", "H 2.38 0.54 0.18", "H -1.20 -1.37 1.64", "H -0.96 -2.22 0.10", "H -2.23 -1.01 0.25", "H -1.49 3.17 0.97", "Si 0.10 1.03 -2.99", "H -3.47 2.99 -1.03", "H -3.10 0.46 -1.43", "O 0.24 -3.26 -1.82", "O 0.31 -0.06 -4.15", "O -1.24 1.88 -3.31", "O 1.35 2.05 -2.87", "O 3.41 -2.92 -1.56", "O -3.80 -0.10 -1.78", "O -4.08 3.59 -1.50", "H 1.17 -3.18 -1.57", "O 2.45 -1.31 -3.32", "H 3.78 -3.80 -1.42", "Si 1.28 -1.32 -4.44", "Si 3.76 -2.18 -2.98"]}, "run_times": ["the ground state of a slab in VASP, in PBEsol and then r²SCAN and then HSE06, with its answer to a field (124 atoms): 1,872 s on 16 vCPUs (AMD EPYC).", "a core hole of a slab in VASP, in PBEsol and then r²SCAN and then HSE06, 6 runs (124 atoms): 513 to 1,093 s each on 16 vCPUs (AMD EPYC, Intel Xeon)."]}